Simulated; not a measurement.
{"formula": "Ca4GeS5", "space_group": "I4", "property": "effective masses", "method": {"name": "r²SCAN without spin–orbit coupling or phonons, as the bare bands' conductivity masses, averaged over each edge's carriers at 300 K", "program": "The DFT code and BoltzTraP2 26.3.1", "known_error": "In our tests against HSE06 with spin–orbit coupling, r²SCAN's mean masses were 8% off for the electrons of 12 semiconductors and 13% off for the holes of nine, which were mostly too light."}, "notes": ["A carrier's mass is the harmonic mean over directions.", "The distance to the next band is the least at one k-point, among the states within 0.1 eV of the edge.", "Coordinates of k are in the reciprocal axes of the conventional cell.", "The remaining notes are on the crystal's structure and ground state.", "The gap in r²SCAN is typically 20 to 30% too narrow, by our tests."], "values": {"electron_mass_mₑ": 0.47, "electron_masses_by_direction_mₑ": {"in the ab plane": 0.44, "along c": 0.54}, "electron_density_of_states_mass_mₑ": 0.9, "effective_density_of_conduction_states_at_300_K_per_cm3": 2.1e+19, "conduction_bottom_at": "zone-boundary point k = (1, 0, 0)", "distance_to_the_next_conduction_band_eV": 0.49, "hole_mass_mₑ": 0.9, "hole_masses_by_direction_mₑ": {"in the ab plane": 6.5, "along c": 0.33}, "hole_density_of_states_mass_mₑ": 3.4, "effective_density_of_valence_states_at_300_K_per_cm3": 1.6e+20, "valence_top_at": "zone-boundary point k = (0.5, 0.5, 0.5)", "distance_to_the_next_valence_band_eV": 1.22}, "structure": {"cell": {"a": 8.962, "c": 5.683}, "sites": [["Ca", "8c", 0.1016, 0.3004, 0], ["Ge", "2a", 0, 0, 0.4717], ["S", "2a", 0, 0, 0.0505], ["S", "8c", 0.0996, 0.2984, 0.4984]], "relaxed_in": "r²SCAN", "starting_structure": "a calculated one from the Alexandria database"}, "ground_state": {"method": "r²SCAN", "program": "dft", "energy_above_hull_meV_per_atom": 54, "magnetic_order": "none"}, "run_times": {"this_property": ["r²SCAN single point with band energies (10 atoms, 45 k-points, bands at 42 k-points): 18 s on 4 vCPUs (AMD EPYC).", "r²SCAN single point with band energies, 5 runs (10 atoms, 45 k-points): from 10 s (bands at 234 k-points) to 18 s (bands at 320 k-points) on 16 vCPUs (AMD EPYC), summing to 65 s.", "BoltzTraP2, band interpolation and Boltzmann transport (10 atoms, 3 bands, 620 irreducible k-points): 16 s on 4 vCPUs (AMD EPYC).", "Together these used 20 vCPU-minutes."]}}